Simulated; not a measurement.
{"material": "amorphous Al₄₇Hf₃₅Si₁₈ oxide", "nominal_atomic_percent": {"Al": 17.0, "Hf": 12.66, "O": 63.83, "Si": 6.51}, "how_its_cells_were_made": "The learned potential PET-MAD-S 1.6 cooled 6 melts of about 99 atoms (starting temperature 4000 to 4400 K) at 89 to 98 K/ps, with its pressure corrected to DFT's, to 45% of their starting temperature, and then to 300 K in a few ps. VASP, in r²SCAN+rVV10 without spin, then relaxed each glass's atoms and volume at 0 K. Springs kept the hot anions from pairing. So fast a quench leaves more disorder than a real glass has, and the composition may really crystallise or unmix.", "cell": "Number 5 of 6. One cell's values scatter about the glass's.", "atoms_in_the_cell": {"Al": 16, "Hf": 13, "O": 62, "Si": 6}, "structure": {"method": "A learned potential's quench, last relaxed in r²SCAN+rVV10 by our DFT code.", "cubic_cell_side_angstrom": 10.59, "positions_angstrom": {"Al": [[5.88, 7.11, 7.29], [8.18, 5.35, 1.03], [0.96, 2.52, 3.88], [0.31, 5.2, 7.88], [0.61, 3.98, 1.17], [10.19, 10.44, 9.83], [5.67, 8.37, 4.49], [7.88, 8.34, 2.27], [9.41, 3.17, 6.04], [2.37, 5.09, 2.71], [6.77, 9.33, 8.45], [2.56, 6.54, 7.3], [8.22, 5.44, 5.79], [9.05, 8.08, 4.69], [0.45, 5.54, 4.86], [4.03, 2.75, 1.46]], "Hf": [[9.18, 2.58, 9.36], [1.63, 2.05, 9.33], [3.62, 2.01, 6.39], [6.92, 0.73, 0.75], [3.4, 5.15, 10.22], [8.91, 0.74, 3.6], [6.7, 1.51, 7.59], [5.46, 5.98, 2.2], [4.59, 5.06, 5.38], [5.02, 8.66, 0.21], [3.86, 9.44, 7.62], [0.01, 7.0, 1.7], [9.78, 10.35, 6.68]], "O": [[3.68, 1.41, 2.48], [7.36, 8.0, 4.01], [0.96, 8.29, 0.48], [2.14, 5.62, 8.76], [6.84, 2.18, 9.51], [4.19, 6.76, 0.55], [4.99, 6.76, 4.02], [7.58, 2.22, 3.01], [3.52, 10.49, 5.89], [4.99, 9.7, 3.6], [7.92, 10.18, 2.14], [8.44, 2.57, 7.5], [0.15, 2.71, 0.12], [1.26, 0.16, 10.51], [1.71, 5.41, 0.94], [8.01, 3.83, 5.0], [9.52, 1.49, 5.51], [9.86, 5.02, 1.48], [7.84, 10.44, 7.49], [10.02, 6.48, 8.73], [8.6, 7.11, 1.09], [9.55, 8.18, 6.53], [10.52, 0.97, 8.46], [1.56, 3.49, 2.57], [8.1, 3.99, 10.35], [8.87, 9.85, 4.91], [8.88, 0.85, 10.46], [2.11, 1.69, 4.96], [1.02, 6.21, 3.3], [5.77, 2.71, 0.97], [6.19, 7.83, 1.69], [3.22, 9.26, 1.45], [0.01, 1.35, 3.01], [5.57, 2.13, 6.16], [5.47, 0.06, 8.22], [2.46, 10.06, 3.51], [5.29, 8.13, 8.73], [2.94, 1.24, 8.09], [7.61, 7.7, 8.13], [9.7, 8.27, 2.98], [5.07, 4.21, 9.4], [2.99, 5.07, 4.32], [7.43, 4.99, 2.68], [3.45, 3.88, 6.56], [3.95, 4.55, 1.81], [5.59, 3.96, 3.94], [2.42, 8.24, 7.32], [5.53, 8.57, 6.28], [2.93, 3.01, 0.0], [5.18, 10.5, 1.22], [6.62, 5.87, 6.25], [9.4, 4.77, 6.89], [1.18, 5.88, 6.43], [9.38, 6.3, 4.78], [4.28, 6.31, 7.0], [0.92, 10.06, 5.77], [0.46, 3.48, 8.38], [6.42, 5.29, 0.51], [3.24, 9.29, 9.65], [0.16, 3.75, 4.89], [6.85, 9.63, 10.2], [9.77, 9.12, 8.81]], "Si": [[2.18, 10.58, 4.96], [9.26, 7.74, 8.1], [6.34, 3.74, 10.32], [3.89, 10.37, 2.61], [2.12, 9.37, 0.24], [7.14, 3.66, 3.62]]}}, "density": {"method": "The volume that VASP's r²SCAN+rVV10 gave after the learned potential's quench.", "known_error": "It was 4% from the measured density (root mean square) in 45 oxide glasses and dense films.", "g_per_cm3": 5.47}, "thermal_conductivity": {"method": "Calculated by the harmonic theory of Allen and Feldman, in r²SCAN+rVV10 without spin, by our plane-wave PAW DFT code. That relaxed the cell's atoms again at its volume, to 0.003 eV/Å, and found its force constants by perturbation theory, at 500 eV and Γ. They were interpolated to 4×4×4 wavevectors, with the long-ranged forces of the Born charges. A mode's diffusivity sums its couplings to the others by the heat flux, and we gave that sum's delta function a Gaussian's standard deviation of 1.4 meV, which is four spacings of the lower half of the modes. The modes have Bose–Einstein statistics, and the structure is frozen at every temperature. Anharmonicity, the long free paths of sound waves, any electrons' heat and a film's interfaces are left out.", "known_error": "It usually reads low, and it failed its check on films. For about 55 bulk oxide glasses at room temperature, it gave a median 0.8 of the measured value, and 0.65 to 1.1 for eight in ten. About a quarter of those were measured as diffusivities, which we multiplied by our own heat capacities. For 19 oxide and nitride films the median was 0.8 too, but that range was 0.5 to 1.6, and it predicted the changes between one laboratory's films no better than assuming none. In–Zn and In–Ga–Zn oxides read 0.45 to 0.75, and no oxide of Hf or Zr could be checked. Other temperatures are nearly unchecked, and the cold values can be much lower still, as Si₃N₄'s was at 100 K.", "cautions": ["Some of these results are doubtful; see the notes after them."], "at_300_k_w_per_m_k": 0.785, "along_x_y_and_z_at_300_k_w_per_m_k": [0.881, 0.742, 0.733], "by_temperature_w_per_m_k": {"100 K": 0.347, "150 K": 0.499, "200 K": 0.62, "250 K": 0.714, "300 K": 0.785, "400 K": 0.879, "500 K": 0.934, "600 K": 0.969}, "notes_on_the_results": {"cautions": ["In this cell, some interpolated modes away from Γ are imaginary, and are left out."]}}, "dielectric_response": {"method": "Perturbation theory in r²SCAN+rVV10 by our DFT code, on a shifted 2×2×2 mesh, with the ions' part from the harmonic modes at Γ. One soft mode can dominate that part in a cell.", "known_error": "These weren't themselves checked against measurements. In 356 oxide cells both constants were a median 2% above those of a method in VASP, whose static constant erred by about 25% against measured oxides. That one was 1.6 to 1.8 times too high for five of nine films with much La or Zr, and only 0.4 to 0.6 of the four highest measured constants, those of Nb₂O₅, SrTa₂O₆, LaLuO₃ and a bismuth borate.", "electronic_dielectric_constant": 3.22, "static_dielectric_constant": 11.8, "mean_born_charges_e": {"Al": 2.88, "Hf": 4.56, "O": -2.04, "Si": 3.47}}, "run_times": ["r²SCAN+rVV10 relaxation, perturbation theory with a field and Allen–Feldman sums in our DFT code (97 atoms): 511 s on 16 vCPUs (AMD EPYC)."]}